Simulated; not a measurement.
{"formula": "Ca6CuAg2", "space_group": "Immm", "property": "plasma frequency and Fermi velocity", "method": {"name": "r²SCAN", "program": "The DFT code and BoltzTraP2 26.3.1", "known_error": "In our tests on 28 metals, its plasma frequencies missed the measured ones by 13% in the median and were mostly too high, most of all in the magnets Fe and FeSn, at 1.7 and 2.6 times the measured."}, "notes": ["BoltzTraP2 interpolated the bands from 3736 irreducible k-points. The sums over the Fermi surface are at 300 K, without spin–orbit coupling. The plasma frequency is Drude's, unscreened. All electrons are taken to have one mean free path λ, which isn't calculated. Correlations that make electrons heavier are left out."], "structure": {"cell": {"a": 9.96, "b": 10.186, "c": 10.862}, "sites": [["Ca", "8l", 0, 0.1881, 0.2464], ["Ca", "8m", 0.3003, 0, 0.3339], ["Ca", "8n", 0.2717, 0.1745, 0], ["Cu", "2a", 0, 0, 0], ["Cu", "2c", 0.5, 0.5, 0], ["Ag", "4g", 0, 0.3406, 0], ["Ag", "4j", 0.5, 0, 0.127]], "relaxed_in": "r²SCAN", "starting_structure": "a calculated one from the Alexandria database"}, "values": {"plasma_frequency_eV": 2.57, "rms_fermi_velocity_1e5_m_per_s": 3.08, "resistivity_times_mean_free_path_1e-16_ohm_m2": 25.0, "lowest_plasma_frequency_eV": 2.51, "highest_plasma_frequency_eV": 2.67, "resistivity_times_mean_free_path_along_best_axis_1e-16_ohm_m2": 23.4, "resistivity_times_mean_free_path_along_worst_axis_1e-16_ohm_m2": 25.9}, "ground_state": {"method": "r²SCAN", "program": "dft", "energy_above_hull_meV_per_atom": 78, "magnetic_order": "none"}, "notes_on_the_results": {"notes": ["The plasma frequency is 2.67 eV along c, 2.52 along b and 2.51 along a, with a root mean square of 2.57. On their own k-mesh, these sums have 0.82 states per eV and atom at the Fermi level.", "The resistivity times λ is 23.4 × 10⁻¹⁶ Ω m² along c, 25.8 along a and 25.9 along b, with a harmonic mean of 25.0."]}, "run_times": {"this_property": ["r²SCAN single point with band energies, 16 runs (18 atoms, 96 k-points): from 18 s (bands at 38 k-points) to 8.4 min (bands at 747 k-points) on 16 vCPUs (Intel Xeon), summing to 34 min.", "BoltzTraP2, band interpolation and Boltzmann transport, 5 runs (18 atoms): from 3 s (12 bands, 38 irreducible k-points) to 15 s (12 bands, 1,245 irreducible k-points) on 4 vCPUs (Intel Xeon), summing to 34 s.", "BoltzTraP2, band interpolation and Boltzmann transport (18 atoms, 12 bands, 3,736 irreducible k-points): 49 s on 32 vCPUs (AMD EPYC).", "Together these used 9.6 vCPU-hours."]}}